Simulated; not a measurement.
{"formula": "Rh17S15", "space_group": "Pm-3m", "property": "Bader charges", "method": {"name": "r²SCAN, with Bader's analysis of the density", "program": "our DFT code", "known_error": "In our tests on over 100 crystals, our DFT code's and VASP's mean charges of an element differed by 0.01 e in the median, and by about 0.3 e at most, in perchlorates, where our DFT code's match a calculation with all the electrons."}, "notes": ["Sites are numbered by element in the order of the structure's list, and are given only where an element's atoms differ by 0.05 e or more.", "A Bader charge is not an oxidation state: in a salt it's usually smaller, and in an alloy it also counts how the atoms share the space.", "Our own script averages the atoms' charges, and gives any maximum of the density on a bond between two like atoms of a non-metal or metalloid to those atoms.", "Electrons between the atoms, as in an electride, count as an atom's unless the density has a maximum there."], "values": {"mean_charges_e": {"Rh": 0.36, "S": -0.4}, "charges_of_unlike_sites_e": {"Rh1": 0.61, "Rh2": 0.44, "Rh3": 0.36, "Rh4": 0.34, "S1": -0.47, "S2": -0.4, "S3": -0.38}, "mean_basin_volumes_Å3": {"Rh": 15.3, "S": 15.4}}, "structure": {"cell": {"a": 9.944}, "sites": [["Rh", "1a", 0, 0, 0], ["Rh", "3c", 0, 0.5, 0.5], ["Rh", "6f", 0.2602, 0.5, 0.5], ["Rh", "24m", 0.1432, 0.1432, 0.3573], ["S", "6e", 0.237, 0, 0], ["S", "12i", 0, 0.3302, 0.3302], ["S", "12j", 0.5, 0.2704, 0.2704]], "relaxed_in": "r²SCAN", "starting_structure": "a calculated one from the Materials Project"}, "ground_state": {"method": "r²SCAN", "program": "our DFT code", "energy_above_hull_meV_per_atom": 0, "magnetic_order": "none"}, "run_times": {"this_property": ["Our DFT code, r²SCAN single point with Bader charges (64 atoms, 5×5×5 k-mesh): 77 s on 16 vCPUs (AMD EPYC)."]}}